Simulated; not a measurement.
{"formula": "EuTe", "space_group": "Fm-3m", "property": "the optical frequencies, with the atoms that move in each", "method": {"name": "lattice dynamics at Γ, starting from the crystal as relaxed in r²SCAN+D3", "program": "our DFT code", "run_in": "r²SCAN+D3", "as_run": ["Our DFT code calculated the vibrations at Γ from displacements in r²SCAN+D3, for the relaxed crystal, in its magnetic order."], "in_general": "The harmonic frequencies at the zone centre of the primitive cell are calculated in the ground state's own method and magnetic order, for a metal or an insulator. They leave out the longitudinal shift, anharmonicity and the rest of the zone, so they can't show that a crystal is stable. Against 15 or more crystals' measurements, r²SCAN's and HSE06's highest frequency was typically 2 or 3% off, more if soft. Our DFT code gives the force constants, or VASP the forces on displaced atoms, from which our own scripts take them. The scripts impose the crystal's symmetry and the acoustic sum rule, and find the modes.", "caveats": ["The ground state's runs didn't search the filling of the open d or f shell, so a state of lower energy, perhaps with a gap, may have been missed."]}, "notes": ["Our DFT code calculated the vibrations at Γ from displacements in r²SCAN+D3, for the relaxed crystal, in its magnetic order."], "values": {"lowest_optical_vibration_at_Γ_in_cm⁻¹": 115, "highest_vibration_at_Γ_without_the_longitudinal_shift_in_cm⁻¹": 115}, "structure": {"cell": {"a": 6.51}, "sites": [["Eu", "4a", 0, 0, 0], ["Te", "4b", 0.5, 0.5, 0.5]], "relaxed_in": "r²SCAN+D3", "starting_structure": "a measured one from the Crystallography Open Database"}, "notes_on_the_results": {"notes": ["Optical vibrations at Γ in cm⁻¹: 115 (×3). Its kinetic energy is 54% Te and 46% Eu.", "Each element's frequency in cm⁻¹, if one of its atoms moved in every primitive cell, all in step, with the other atoms held, as a root mean square over sites and directions: Eu 78 and Te 85. The root mean square of all the frequencies at Γ, with the three acoustic ones as zero, is 82 cm⁻¹."]}, "run_times": {"this_calculation": ["Our DFT code, r²SCAN+D3 finite-difference Γ-point phonons with their ground state (2 atoms, 14×14×14 k-mesh, spin-polarised): 52 s on 16 vCPUs (Intel Xeon)."]}}